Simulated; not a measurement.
{"reaction": "MoCl2(OH)3 → MoCl(OH)3 + Cl", "what": "Loss of Cl from dichlorotrihydroxomolybdenum as a radical, in the gas", "ligands": {"OH": "hydroxo"}, "about": "Each species is calculated as one uncharged molecule in vacuum, in its lowest form found, whatever its form in a real solid, liquid or vapour. Molecules are chosen to fill series, and some have never been made.", "series": ["Loss of Cl from MoCl2Z3 as a radical, in the gas", "Loss of Cl from MoClₙ(OH)₅₋ₙ as a radical, in the gas"], "method": {"program": "The DFT code, in Gaussian basis sets, with all electrons and scalar relativity (X2C).", "structures": "Shapes, conformers and spins were searched with the learned potential OrbMol-v2. The lowest few of each spin were then relaxed in PBE0-D3(BJ), which also gave the harmonic vibrations. That used x2c-TZVPPall on C and H, and the energies' basis on other atoms.", "energies": "Single points on those structures, each with a search for lower electronic states, in x2c-TZVPPall (quadruple zeta from K on) with added diffuse functions, and with no counterpoise correction. Open shells are unrestricted, and so is a singlet where that lowers it. Each species has the spin that is lowest in ωB97M-V, which is the main method. ωB97M(2) is a double hybrid. Its second-order term can fail badly for a partly filled d shell, above all in the first row.", "CCSD(T)": "On restricted Hartree–Fock orbitals, in x2c-TZVPPall, plus MP2's change on going to x2c-QZVPPall with added diffuse functions. Hf to Hg instead have cc-pwCVTZ-PP and cc-pwCVQZ-PP, with core potentials. The valence is correlated, with any shells just under it, and the rest is frozen. It isn't extrapolated to a complete basis.", "thermal_terms": "An ideal gas at 1 bar, of rigid rotors with PBE0-D3(BJ)'s unscaled harmonic vibrations. The entropy of modes under about 100 cm⁻¹ is damped by Grimme's formula. Only one conformer counts, so entropies and free energies of floppy molecules are rough. All the methods share these terms, and the spin–orbit shift.", "charges_and_bond_orders": "Intrinsic charges and spin populations come from the DFT code's own form of intrinsic atomic orbitals, and bond orders are Wiberg–Mayer indices in similar orbitals.", "spin_orbit_coupling": "Its shift is that of self-consistent two-component PBE0, in a triple-zeta basis with spin–orbit core potentials on heavy atoms. A light degenerate radical has its first-order lowering instead, and a free F, Cl or Br atom has its hydride's shift plus that lowering (an atom's from the DFT code's built-in PBE atom)."}, "check_against_measurements": "On 30 measured transition metals' bond enthalpies (nearly all to F, Cl or methyl, and none of them to Zr or Hf), ωB97M-V is off by a mean of 18 kJ/mol (4.8%), and passes the marks that were set beforehand. Its changes between like molecules are 23% off, and 47 of the 49 clear ones have the right sign. The other methods' mean errors are PBE0-D3(BJ) 3.7%, r²SCAN-D4 6.2%, ωB97M(2) 5.3%, CCSD(T) 3.8% on 25. CCSD(T)'s leaves out 1 case with a free Cu atom or opposed spins, withheld by a rule made after this check showed that such values can be far off.", "check_of_the_search": "Of 139 random reactions that were searched again, with 2.5 times the effort and other random starts, 0 of 263 species and 2 of 32 saddles came out over 4 kJ/mol lower. The largest fall in a barrier was 41 kJ/mol (13%). The reaction enthalpies moved by a mean of 0.1 kJ/mol (0.04%). That leaves out 1 whose repeat hadn't ended.", "products_less_reactants": {"enthalpy_at_298_K_kJ_per_mol": {"ωB97M-V": 251.2, "PBE0-D3(BJ)": 262.3, "r²SCAN-D4": 290.2, "ωB97M(2)": 267.6, "CCSD(T)": 256.0}, "agreement": "The 5 values agree on its sign. They span 39 kJ/mol, or 16% of ωB97M-V's.", "its_parts_kJ_per_mol": {"ωB97M-V electronic energy": 257.6, "spin–orbit shift": -3.5, "PBE0-D3(BJ) zero-point energy": -5.4, "heating to 298 K": 2.6}, "PBE0-D3(BJ)_entropy_at_298_K_J_per_mol_K": 131, "ωB97M-V_Gibbs_energy_at_1_bar_kJ_per_mol": {"298 K": 212, "500 K": 185, "700 K": 159}, "D3(BJ)_dispersion's_part_of_PBE0's_value_kJ_per_mol": 8.2}, "the_broken_bond_in_PBE0-D3(BJ)": {"ligand": "Cl", "distances_Å": {"Mo–Cl": 2.407}, "bond_order": 0.58, "relaxed_force_constant_N_per_m": 124, "ligand's_intrinsic_charge_e": -0.51, "ligand's_Bader_charge_e": -0.63, "electronic_energy_to_part_the_unrelaxed_fragments_kJ_per_mol": 351, "their_relaxation_afterwards_kJ_per_mol": {"the rest": -82, "the ligand": 0}}, "ceilings_on_the_rate": {"method": "A rough ceiling, as no path was searched: the equilibrium constant, times the rate at which the two products would rejoin if every collision of hard spheres 5 Å across did so, and at most kT/h. A barrier to rejoining, a change of spin or the need to line up makes the real rate lower, perhaps by powers of ten. It's the forward rate alone, in the high-pressure limit, so a small molecule at a reactor's pressure can be far slower, and a surface far faster. The rates aren't checked against measurements, and an error of 10 kJ/mol changes one 8-fold at 300 °C. The methods share their entropies, whose error can be tenfold too, and isn't in the spread.", "200 °C": {"log10_of_the_rate_per_s": {"ωB97M-V": -11.0, "PBE0-D3(BJ)": -12.2, "r²SCAN-D4": -15.3, "ωB97M(2)": -12.8, "CCSD(T)": -11.5}, "spread_across_methods_in_powers_of_ten": 4.3, "in_ωB97M-V": {"set_by": "the products' parting", "ΔH_kJ_per_mol": 251, "log10_of_the_prefactor_of_exp(−ΔH/RT)_per_s": 16.7}}, "300 °C": {"log10_of_the_rate_per_s": {"ωB97M-V": -6.2, "PBE0-D3(BJ)": -7.2, "r²SCAN-D4": -9.7, "ωB97M(2)": -7.7, "CCSD(T)": -6.6}, "spread_across_methods_in_powers_of_ten": 3.6, "in_ωB97M-V": {"set_by": "the products' parting", "ΔH_kJ_per_mol": 251, "log10_of_the_prefactor_of_exp(−ΔH/RT)_per_s": 16.7}}, "400 °C": {"log10_of_the_rate_per_s": {"ωB97M-V": -2.8, "PBE0-D3(BJ)": -3.7, "r²SCAN-D4": -5.8, "ωB97M(2)": -4.1, "CCSD(T)": -3.2}, "spread_across_methods_in_powers_of_ten": 3.0, "in_ωB97M-V": {"set_by": "the products' parting", "ΔH_kJ_per_mol": 251, "log10_of_the_prefactor_of_exp(−ΔH/RT)_per_s": 16.7}}}, "species": [{"species": "MoCl2(OH)3", "name": "dichlorotrihydroxomolybdenum", "formula": "H3Cl2MoO3", "spin": "doublet", "⟨S²⟩_in_ωB97M-V": 0.754, "starts_relaxed": {"by the learned potential": 32, "by DFT, until clearly higher": 4}, "in_PBE0-D3(BJ)": {"bonds_to_the_centre": [{"ligand": "Cl", "count": 1, "distances_Å": {"Mo–Cl": 2.407}, "bond_order": 0.58, "relaxed_force_constant_N_per_m": 124, "ligand's_intrinsic_charge_e": -0.51}, {"ligand": "Cl", "count": 1, "distances_Å": {"Mo–Cl": 2.271}, "bond_order": 0.9, "relaxed_force_constant_N_per_m": 237, "ligand's_intrinsic_charge_e": -0.32}, {"ligand": "OH", "count": 2, "distances_Å": {"Mo–O": 1.841}, "bond_order": 1.04, "relaxed_force_constant_N_per_m": 390, "ligand's_intrinsic_charge_e": -0.27}, {"ligand": "OH", "count": 1, "distances_Å": {"Mo–O": 1.856}, "bond_order": 1.03, "relaxed_force_constant_N_per_m": 419, "ligand's_intrinsic_charge_e": -0.29}], "angles_degrees": {"Cl–Mo–Cl": [179], "Cl–Mo–O": [85, 87, 94, 95], "O–Mo–O": [113, 131]}, "centre's_charge_e": {"intrinsic": 1.66, "Bader": 2.49}, "centre's_intrinsic_spin_population": 0.9, "dipole_moment_D": 2.11, "highest_filled_level_eV": -7.36, "orbital_gap_eV": 2.95, "zero_point_energy_kJ_per_mol": 114.8, "entropy_at_298_K_J_per_mol_K": 401, "strongest_harmonic_infrared_bands_[cm⁻¹,km/mol]": [[388, 140], [447, 207], [631, 518], [883, 143], [3842, 333]], "atoms_Å": "Mo 0.000 0.000 0.000; Cl 0.939 -0.810 -2.063; Cl -0.863 0.770 1.955; O 0.584 1.650 -0.570; H 1.232 1.705 -1.281; O 0.900 -1.407 0.773; H 1.599 -1.851 0.283; O -1.655 -0.476 -0.693; H -1.588 -0.858 -1.578"}}, {"species": "MoCl(OH)3", "name": "chlorotrihydroxomolybdenum", "formula": "H3ClMoO3", "spin": "triplet", "⟨S²⟩_in_ωB97M-V": 2.008, "spins_tried": ["singlet", "triplet"], "electronic_energies_of_other_low_spins_over_this_one_kJ_per_mol": {"broken-symmetry singlet (a mixture of spins, with ⟨S²⟩ = 1.00 in ωB97M-V)": {"ωB97M-V": 35.6, "PBE0-D3(BJ)": 37.0, "r²SCAN-D4": 40.4, "ωB97M(2)": 36.0}}, "starts_relaxed": {"by the learned potential": 66, "by DFT, until clearly higher": 13}, "in_PBE0-D3(BJ)": {"bonds_to_the_centre": [{"ligand": "Cl", "count": 1, "distances_Å": {"Mo–Cl": 2.287}, "bond_order": 0.88, "relaxed_force_constant_N_per_m": 232, "ligand's_intrinsic_charge_e": -0.4}, {"ligand": "OH", "count": 3, "distances_Å": {"Mo–O": 1.875}, "bond_order": 0.94, "relaxed_force_constant_N_per_m": 397, "ligand's_intrinsic_charge_e": -0.38}], "angles_degrees": {"Cl–Mo–O": [99], "O–Mo–O": [118]}, "centre's_charge_e": {"intrinsic": 1.53, "Bader": 2.2}, "centre's_intrinsic_spin_population": 1.85, "dipole_moment_D": 0.3, "highest_filled_level_eV": -6.64, "orbital_gap_eV": 4.5, "zero_point_energy_kJ_per_mol": 109.4, "entropy_at_298_K_J_per_mol_K": 367, "strongest_harmonic_infrared_bands_[cm⁻¹,km/mol]": [[390, 35], [441, 255], [707, 771], [765, 99], [3834, 258]], "atoms_Å": "Mo 0.000 0.000 0.000; Cl 2.097 0.581 -0.704; O 0.440 -0.603 1.720; H 1.354 -0.580 2.019; O -0.822 1.677 -0.160; H -0.316 2.435 -0.467; O -0.386 -1.289 -1.305; H 0.263 -1.492 -1.986"}}, {"species": "Cl", "name": "chlorine atom", "formula": "Cl", "smiles": "[Cl]", "spin": "doublet", "⟨S²⟩_in_ωB97M-V": 0.752}], "run_times": ["search over shapes, conformers and spins, with the learned potential OrbMol-v2, 2 runs (8 to 9 atoms): 41 to 56 s each on 4 vCPUs (AMD EPYC).", "PBE0-D3(BJ) relaxations and vibrations, in the DFT code, 3 runs (1 to 9 atoms): 5 to 2,963 s each on 4 vCPUs (AMD EPYC, Intel Xeon).", "single points in four functionals, with PBE0's charges and bond orders, in the DFT code, 4 runs (1 to 9 atoms): 7 to 237 s each on 4 vCPUs (AMD EPYC, Intel Xeon).", "PBE0 single points without and with spin–orbit coupling, in the DFT code, 3 runs (2 to 9 atoms): 3 to 68 s each on 4 vCPUs (AMD EPYC).", "CCSD(T) in a triple-zeta basis, and MP2 in a quadruple-zeta one, in the DFT code, 2 runs (8 to 9 atoms): 181 to 632 s each on 16 vCPUs (AMD EPYC).", "CCSD(T) in a triple-zeta basis, and MP2 in a quadruple-zeta one, in the DFT code (1 atoms): 4 s on 4 vCPUs (AMD EPYC).", "PBE0-D3(BJ) single points of the two unrelaxed fragments, in the DFT code (8 atoms): 8 s on 4 vCPUs (AMD EPYC)."]}